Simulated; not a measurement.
{"formula": "MgIn2SnO6", "space_group": "R3", "property": "band gap under pressure", "method": {"name": "r²SCAN, from cells of slightly less and more volume with the shape and atoms relaxed, at 0 K", "program": "dft", "known_error": "In our tests of r²SCAN on nine mostly stiff crystals without moments, the gap's dE/d ln V was on average 1.0 eV from the measured one and its dE/dP 7 meV per GPa, though a soft crystal's error per GPa can be many times that."}, "notes": ["The slopes leave out spin–orbit coupling, which can change them.", "The remaining notes are on the crystal's structure and ground state.", "The gap in r²SCAN is typically 20 to 30% too narrow, by our tests."], "values": {"gap_slope_with_pressure_meV_per_GPa": 37.5, "gap_slope_with_log_volume_eV": -6.05, "least_direct_gap_slope_with_log_volume_eV": -6.07, "hydrostatic_bulk_modulus_GPa": 161}, "structure": {"cell": {"a": 5.382, "c": 14.298}, "sites": [["Mg", "3a", 0, 0, 0], ["In", "3a", 0, 0, 0.2148], ["In", "3a", 0, 0, 0.7151], ["Sn", "3a", 0, 0, 0.5041], ["O", "9b", 0.0169, 0.7134, 0.6021], ["O", "9b", 0.0214, 0.3772, 0.7702]], "relaxed_in": "r²SCAN", "starting_structure": "a calculated one from the Alexandria database"}, "ground_state": {"method": "r²SCAN", "program": "dft", "energy_above_hull_meV_per_atom": 19, "band_gap_eV": 2.5, "band_gap_with_spin_orbit_eV": 2.5, "magnetic_order": "none"}, "notes_on_the_results": {"notes": ["With 2% less and more volume (steps of 0.02 in ln V), and the shape and atoms relaxed, the pressure changes by +3.36 and −3.09 GPa, which is a bulk modulus of 161 GPa. Each 1% of volume changes a by 0.27% and c by 0.46%.", "The r²SCAN gap changes by +121 meV when squeezed and by −121 meV when stretched, so dE/d ln V is −6.05 eV and dE/dP is 37.5 meV per GPa.", "The least direct gap changes by +121 meV when squeezed and by −121 meV when stretched, so its dE/d ln V is −6.07 eV and its dE/dP is 37.6 meV per GPa."]}, "run_times": {"this_property": ["r²SCAN relaxation in a fixed cell, 5 runs (10 atoms, 7×7×7 k-mesh): from 8 s (2 steps) to 14 s (5 steps) on 16 vCPUs (AMD EPYC), summing to 55 s.", "r²SCAN single point with band energies, 3 runs (10 atoms, 98 k-points): from 11 s (bands at 54 k-points) to 13 s (bands at 52 k-points) on 4 vCPUs (AMD EPYC), summing to 36 s.", "Together these used 17 vCPU-minutes."]}}